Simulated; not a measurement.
{"formula": "Pb2ZrTiO6", "space_group": "R3m", "property": "a dopant's or impurity's charge states, levels and formation energy", "of": {"defect": "Cl on O's site", "site": ["O", "9b", 0.1667, 0.8333, 0.2936]}, "series": ["Guests on O's site in Pb2ZrTiO6 (R3m)", "Cl on O's site in different crystals"], "results": {"r²SCAN": {"method": {"name": "r²SCAN supercell at one k-point, searched from several starting structures in PBEsol, corrected for its size, and set against HSE06's band edges, with the energies of the states that are stable or nearly so from a larger supercell of 130 atoms", "program": "VASP 6.6.1 for the supercells and the alignment of the band edges, and our DFT code for the host's permittivities, gap in HSE06 and competing phases, with our own scripts for the search, the relaxations and the size correction", "known_error": "As it's run here, 16 levels of single donors were 0.12 eV from measured ones on average, or 39% of their mean depth. It gave no value for 4 more, which may be the harder ones. The tests of the method as it's run here weren't blind: the calculation, and our rules for which values count, were refined after results on those cases had been seen, though nothing was fitted to them. With earlier builds and no larger supercell, a blind test missed our pass mark on 20 donors, whose depths were 0.15 eV from measured ones on average (75% of the mean depth). Formation energies were checked only for 8 interstitial 3d metals in Si, and were 0.43 eV (16%) from measured ones on average, and mostly too low.", "formation_energies": "They are VASP's, all lowered by 0.17 eV, which is our DFT code's difference from it on single points at a charge of +1, each with its own elements. That is because VASP's PAW files here are lighter."}, "values": {"host_band_gap_in_HSE06_eV": 3.88, "stable_charges": [1], "further_charges_may_be_stable": true, "transition_levels": [], "formation_energy_with_fermi_level_at_valence_band_top_eV": {"+1": 0.16}, "formation_energy_with_fermi_level_in_mid_gap_eV": 2.1, "growth_for_these_energies": {"chemical_potentials_from_elements_at_0_K_eV": {"Cl": 0.0, "O": 0.0}}}, "bader_charges": {"method": "Bader's partition of r²SCAN's density in our DFT code, on VASP's structures and spins, in units of e. They are usually much smaller than formal charges.", "by_the_cell's_charge": {"+1": {"guest": -0.72, "atom_that_it_replaces": -1.29, "nearest_neighbours": [{"element": "Zr", "count": 1, "mean_charge": 2.6, "in_the_perfect_crystal": 2.64}, {"element": "Ti", "count": 1, "mean_charge": 2.32, "in_the_perfect_crystal": 2.35}]}}}, "second_code": {"method": "Our DFT code repeated the stable states in r²SCAN as single points on VASP's structures and spins, with its own PAW files and its own energies of the elements. It then searched each for a lower electronic state, with the spin free and the atoms held. The structures, the band edges, any change in a larger supercell and any hydrogen-like estimate are taken from the first calculation, so those aren't checked. For a localised carrier only the closed shell at its structure was repeated, since its energy is taken from that.", "formation_energy_from_the_elements_in_mid_gap": {"VASP_eV": 2.27, "dft_eV": 2.1, "difference_as_percent": -7.4}, "search_by_charge": {"+1": "It found no state more than 0.05 eV lower."}}}, "HSE06": {"method": {"name": "HSE06 supercell at one k-point, with the atoms relaxed from where r²SCAN left them after a search in PBEsol, and corrected for its size, with r²SCAN's changes of energy in a larger supercell of 130 atoms", "program": "Our DFT code, after the semilocal runs in VASP 6.6.1, with our own scripts for the search, the relaxations and the size correction", "known_error": "As it's run here, 19 levels of single donors were 0.10 eV from measured ones on average, or 32% of their mean depth. It gave no value for 1 more, which may be the harder ones. The tests of the method as it's run here weren't blind: the calculation, and our rules for which values count, were refined after results on those cases had been seen, though nothing was fitted to them. With an earlier build of VASP, no larger supercell and the atoms held, a blind test missed our pass mark on 20 donors, whose depths were 0.13 eV from measured ones on average (59% of the mean depth)."}, "values": {"host_band_gap_eV": 3.92, "stable_charges": null, "transition_levels": [{"charges": "+1/0", "above_valence_band_eV": null, "below_conduction_band_eV": null}]}}, "DD-RSH-CAM": {"method": {"name": "DD-RSH-CAM supercell at one k-point, with the atoms relaxed from where r²SCAN left them after a search in PBEsol, and corrected for its size, with r²SCAN's changes of energy in a larger supercell of 130 atoms", "program": "Our DFT code, after the semilocal runs in VASP 6.6.1, with our own scripts for the search, the relaxations and the size correction", "known_error": "As it's run here, 20 levels of single donors were 0.15 eV from measured ones on average, or 50% of their mean depth, and mostly too deep. The tests of the method as it's run here weren't blind: the calculation, and our rules for which values count, were refined after results on those cases had been seen, though nothing was fitted to them. With an earlier build of VASP, no larger supercell and the atoms held, a blind test missed our pass mark on 17 donors, whose depths were 0.19 eV from measured ones on average (79% of the mean depth)."}, "values": {"host_band_gap_eV": 4.42, "stable_charges": null, "transition_levels": [{"charges": "+1/0", "above_valence_band_eV": null, "below_conduction_band_eV": null}]}}}, "agreement": "This defect has settled charges or levels only in r²SCAN, so no other functional confirms them.", "formation_energy_from_the_elements_in_mid_gap": {"about": "The guest comes from its element at 0 K, and any atom that it replaces returns to its own, so no compound limits their chemical potentials. The Fermi level is in the middle of HSE06's gap, and each method has its own lowest charge there. The elements have r²SCAN's structures and magnetic orders in each method, but for weak moments and moves worth under 0.05 eV, and any change that r²SCAN found in a larger supercell is added in each. Unless it's noted otherwise, the r²SCAN and rev-vdW-DF2 values are VASP's, shifted by our DFT code's difference from it on single points in r²SCAN. The HSE06 value comes from the same code and supercells as its levels, with no dispersion forces. The rev-vdW-DF2 value comes from single points in VASP on r²SCAN's structures and spins, at each charge within 0.5 eV of the lowest in r²SCAN. HSE06's and rev-vdW-DF2's formation energies haven't been checked against measurements.", "r²SCAN": {"program": "VASP, shifted towards our DFT code", "charge": 1, "energy_eV": 2.1}, "HSE06": {"program": "our DFT code", "charge": 1, "energy_eV": 2.01, "by_charge_with_fermi_level_at_valence_band_top_eV": {"+1": 0.05}}, "rev-vdW-DF2": {"program": "VASP, shifted towards our DFT code", "charge": 1, "energy_eV": 2.12}, "agreement": {"on_the_sign": "they agree", "spread_eV": 0.11, "spread_as_percent_of_the_mean_size": 5}}, "explaining_quantities": {"about": "These are for the first supercell, and the charges that came out stable, except those whose energy is only an estimate. Each functional relaxes from the last one's structure, and stops once it's predicted to gain under 8 meV more (16 in r²SCAN, after its first step), so distances may be a few hundredths of an Å off its own minimum, or still the last one's. One k-point can split bonds that should be equal, by as much as 6% for a soft centre in a narrow gap, and so a splitting of that size doesn't show a real distortion. A guest's move off its site may be false too. Orbitals are Kohn–Sham ones at the supercell's one k-point, which misses the band edges, and count from that functional's own valence-band top with no correction for the cell's charge, so they aren't transition levels. The nearest atoms needn't all be bonded.", "host_band_edges_on_r²SCAN's_structure_with_the_mean_potentials_aligned": {"r²SCAN": {"valence_band_top_eV": 0.0, "conduction_band_bottom_eV": 2.99}, "HSE06": {"valence_band_top_eV": -0.43, "conduction_band_bottom_eV": 3.45}}, "host_static_permittivity_in_r²SCAN_principal_values": [30.0, 177.4, 177.4], "r²SCAN": {"moments_and_shares": "within VASP's atomic spheres", "nearest_atoms_of_the_replaced_atom_Å": {"Ti": [1.9], "Zr": [2.2]}, "by_charge": {"+1": {"nearest_atoms_Å": {"Ti": [2.35], "Zr": [2.5]}, "guest_off_its_site_Å": 0.26, "largest_move_of_a_host_atom_Å": 0.49, "the_cell's_moment_μB": 0, "highest_filled_orbital": {"eV": -0.2, "percent_on_the_guest": 1}, "lowest_empty_orbital": {"eV": 3.03, "percent_on_the_guest": 0}}, "0": {"is_settled": false, "nearest_atoms_Å": {"Ti": [2.31], "Zr": [2.49]}, "guest_off_its_site_Å": 0.28, "largest_move_of_a_host_atom_Å": 0.43, "percent_of_the_trapped_carrier_on_the_guest": 1}}}, "HSE06": {"moments_and_shares": "Hirshfeld's and Voronoi's, in our DFT code", "nearest_atoms_of_the_replaced_atom_Å": {"Ti": [1.88], "Zr": [2.22]}, "by_charge": {"+1": {"is_settled": false, "nearest_atoms_Å": {"Ti": [2.35], "Zr": [2.51], "O": [2.93]}, "guest_off_its_site_Å": 0.23, "largest_move_of_a_host_atom_Å": 0.52, "the_cell's_moment_μB": 0, "highest_filled_orbital": {"eV": -0.23, "percent_on_the_guest": 2}, "lowest_empty_orbital": {"eV": 3.98, "percent_on_the_guest": 1}}, "0": {"is_settled": false, "nearest_atoms_Å": {"Ti": [2.29], "Zr": [2.5]}, "guest_off_its_site_Å": 0.26, "largest_move_of_a_host_atom_Å": 0.44, "the_cell's_moment_μB": 1, "moment_on_the_guest_μB": 0.04, "highest_filled_orbital": {"eV": 2.38, "percent_on_the_guest": 4}, "lowest_empty_orbital": {"eV": 4.09, "percent_on_the_guest": 0}}}}, "DD-RSH-CAM": {"moments_and_shares": "Hirshfeld's and Voronoi's, in our DFT code", "nearest_atoms_of_the_replaced_atom_Å": {"Ti": [1.88], "Zr": [2.23]}, "by_charge": {"+1": {"is_settled": false, "nearest_atoms_Å": {"Ti": [2.35], "Zr": [2.52], "O": [2.94]}, "guest_off_its_site_Å": 0.22, "largest_move_of_a_host_atom_Å": 0.52, "the_cell's_moment_μB": 0, "highest_filled_orbital": {"eV": -0.21, "percent_on_the_guest": 2}, "lowest_empty_orbital": {"eV": 4.64, "percent_on_the_guest": 1}}, "0": {"is_settled": false, "nearest_atoms_Å": {"Ti": [2.32], "Zr": [2.5]}, "guest_off_its_site_Å": 0.26, "largest_move_of_a_host_atom_Å": 0.45, "the_cell's_moment_μB": 1, "moment_on_the_guest_μB": 0.03, "highest_filled_orbital": {"eV": 1.61, "percent_on_the_guest": 4}, "lowest_empty_orbital": {"eV": 4.76, "percent_on_the_guest": 1}}}}}, "structure": {"host": {"relaxed_in": "r²SCAN", "relaxed_by": "our DFT code", "cell": {"a": 5.734, "c": 14.243}, "sites": [["Pb", "3a", 0, 0, 0], ["Pb", "3a", 0, 0, 0.4975], ["Zr", "3a", 0, 0, 0.7297], ["Ti", "3a", 0, 0, 0.2297], ["O", "9b", 0.1667, 0.8333, 0.2936], ["O", "9b", 0.1768, 0.8232, 0.7988]], "starting_structure": "a calculated one from the Materials Project"}, "defect_in_r²SCAN": {"supercell_vectors_Å": [[5.734, -6.621, -4.748], [-2.867, 8.276, -4.748], [5.734, 6.621, 4.748]], "the_16_nearest_atoms_from_the_guest_by_charge_Å": {"+1": [["Ti", -1.68, 0.83, -1.41], ["Zr", 1.77, -1.06, 1.41], ["O", -1.67, 2.4, -0.27], ["O", -2.93, -0.08, -0.28], ["O", -0.18, 1.57, -2.51], ["O", 2.97, -0.26, -0.15], ["O", -1.48, -0.82, -2.48], ["Pb", -1.25, -2.71, 0.35], ["O", 0.15, -1.89, 2.33], ["O", 1.73, 0.73, 2.36], ["Pb", 1.85, -1.07, -2.13], ["Pb", 1.76, 2.44, 0.27], ["O", 1.49, -2.67, -0.09], ["Pb", -1.4, 0.62, 2.73], ["O", 0.13, 2.97, 2.28], ["O", -2.59, -1.82, 2.23]], "0, not settled": [["Ti", -1.66, 0.8, -1.4], ["Zr", 1.76, -1.07, 1.4], ["O", 2.96, -0.25, -0.17], ["O", -0.15, 1.56, -2.54], ["O", -2.97, -0.07, -0.28], ["O", 0.14, -1.88, 2.33], ["Pb", 1.75, 2.44, 0.23], ["O", 1.74, 0.71, 2.36], ["Pb", -1.24, -2.73, 0.33], ["O", -1.69, 2.49, -0.24], ["Pb", 1.85, -1.07, -2.16], ["O", 1.49, -2.66, -0.12], ["Pb", -1.38, 0.65, 2.71], ["O", -1.55, -0.85, -2.58], ["O", 0.11, 2.97, 2.28], ["O", -2.6, -1.82, 2.21]]}}}, "notes": {"on all the methods": ["Charges from +1 to −1 were calculated, in a supercell of 60 atoms whose images lie 10.0 Å apart. There, at one mean-value k-point, away from Γ, VASP relaxed 26 defect structures with PBEsol, and then, with r²SCAN, the best at each charge that the defect held. A relaxation stops, often at its first step in the second functional, once it is predicted to gain under 4 meV more in the first or 8 meV in the second (16 after its first step), and that gain is counted. One that runs out of steps may have up to 50 meV left. The size correction (after Kumagai and Oba) uses a static permittivity of 30 to 177 by axis. Of the structures in PBEsol, 4 began from random distortions on the reported site, at a charge of +1. Where PBEsol left other forms near the best there, the lowest few were relaxed in r²SCAN too. That stage found no clearly lower state that is counted. Each of two sites of O had its own search through the charges. The numbers here are for the site O1, on which the defect costs least in r²SCAN, to within 0.05 eV, at a charge of 0.", "At a charge of −1 the extra electrons spread widely from each of the search's usual starting structures that settled in PBEsol, whose conduction band lies too low. So four distorted starting structures were relaxed again at a k-point where that band lies 0.11 eV higher. None gave a settled structure with those electrons localised in the gap. A DX centre isn't ruled out.", "The levels on the other site are only for information, and are from r²SCAN's energies in the first supercell, counted from HSE06's valence-band top. On O2 it costs 0.09 eV more in mid-gap, and has (+1/0) at 3.50 eV.", "Only the nearest neighbours are listed, so longer bonds may be left out.", "An element's sites are numbered in the order in which the structure lists them.", "Every value leaves out spin–orbit coupling, which in r²SCAN narrows the host's gap by 0.03 eV (1%).", "The host was relaxed with its symmetry kept. On a coarser k-mesh that both codes took, VASP's gap with the supercell's PAW files differs from our DFT code's in HSE06 by −0.056 eV (−1.4%), and in DD-RSH-CAM by +0.013 eV (+0.3%). The conduction-band bottom is set by our DFT code's gap, so depths below it from VASP's cells would change by as much against VASP's own.", "DD-RSH-CAM's share of exact exchange comes from the electronic permittivity in r²SCAN, and wasn't made self-consistent. Fitted to the screening in the random-phase approximation on r²SCAN's bands, its inverse range is 1.40 Å⁻¹.", "The search can still miss a lower structure. In 91 settled defects of a random sample, twelve further random starting structures at each charge that they held lowered the least energy at some Fermi level by over 0.1 eV in 11, in r²SCAN's first supercell. The median of those falls was 0.4 eV (17% of the gap), and the largest 1.9 eV. Counting unstable charges too, 27 of 424 states fell by over 0.1 eV. This record's values include no such further random structures.", "To scale any error here, 0.1 eV is 2.6% of this crystal's gap in HSE06. The tests and other runs of ours that the methods' notes cite mostly used earlier builds of the programs."], "on r²SCAN": ["Aligned by the mean electrostatic potential, HSE06's valence-band top lies 0.43 eV below r²SCAN's, and its conduction-band bottom 0.46 eV above r²SCAN's, whose gap is 2.99 eV with the supercell's settings. Unless it is said below, a deep level stays put while those edges move, so its depth changes by that edge's shift.", "With r²SCAN, VASP also relaxed the states that are stable or nearly so in a larger supercell, of 130 atoms whose images lie 12.8 Å apart, and corrected them likewise. That changed their energies by +0.02 eV at +1 and 0.00 eV at 0 with the electron trapped. The results include those changes, while the structures and the relaxation that follows a capture are the first cell's. Any other charge takes the change of the nearest one that was repeated without a trapped carrier. Counting from the valence-band top, the first cell alone gave (+1/0) at 3.36 eV. Not all of that is settled.", "It isn't known whether the defect can turn negative.", "At a charge of +1, it has 1 Ti at 2.35 Å and 1 Zr at 2.50 Å, where O had 1 Ti at 1.89 Å and 1 Zr at 2.21 Å, and lies 0.3 Å off the site. At a charge of 0 the defect has the localised electron. 82% of its orbital is on one Ti. The Ti's 5 bonds to O, of 1.80 to 2.00 Å, lengthen by between 0.02 and 0.10 Å, and its bond to Cl, of 2.35 Å, shortens by 0.04 Å.", "The following capture's numbers are only for information, and aren't settled, since the energy of one of its two charges isn't. At a charge of 0 the defect can capture a hole from the valence-band top, which frees 3.34 eV. The atoms then move, by 3.0 amu^½ Å in mass-weighted distance, and give 0.72 eV to phonons, so the emission peaks at 2.62 eV. Of that relaxation, 0.30 eV is the correction for the cell's size, mostly for the ions' polarisation beyond it. The motion and its forces are only those within the cell. By the forces that set off that motion, the phonons' mean energy is 81 meV, and so the Huang–Rhys factor is 8.9. That makes the band 0.57 eV wide at half its height in the cold, and 0.60 eV at 300 K. The two states' parabolas cross 2.4 eV up, which is the classical barrier to capture without light. Any error in HSE06's gap passes into these energies.", "An electron traps itself beside it by 0.54 eV, and in the perfect crystal by 0.39 eV, so the defect hardly binds it, and the energy and levels at a charge of 0 aren't counted.", "These numbers aren't settled, and are only for information. With the Fermi level at the valence-band top, the formation energy came out at 3.50 eV at a charge of 0. A localised carrier's energy is from an orbital of the distorted cell without it, and moves with its band edge from r²SCAN to HSE06. Counted from the valence-band top, the runs put the level (+1/0) at 3.34 eV.", "The supercell's shape and volume were held, and the strain around this Cl reaches its images, so the formation energies may be too high or too low.", "In such a compound of Pb and Ti, HSE06's gap may be too wide as well as too narrow, and the levels' depths err with it. The edges' error also passes into the formation energies of charged states, and of those with a shallow or localised carrier.", "The formation energies count from the elements at 0 K, and not from a real growth, since a compound that limits that is held out so that predictions can be checked on it. So they don't tell how readily the defect forms, and may be below zero."], "on HSE06": ["Our DFT code then relaxed the perfect cell and two of the defect's structures in HSE06, on the same lattice. The perfect cell's atoms moved by up to 0.04 Å, which gained 0.07 eV, and the defect's structures were given the same moves beforehand. The valence-band top and the gap of 3.92 eV are HSE06's by our DFT code for the crystal's own cell, whose atoms were relaxed likewise, but on a k-mesh and with its symmetry kept. That widened the gap by 0.04 eV.", "The study in r²SCAN has these doubts. An electron traps itself beside it by 0.54 eV, and in the perfect crystal by 0.39 eV, so the defect hardly binds it, and the energy and levels at a charge of 0 aren't counted. The hybrid started only from its structures, so a level beside a charge of 0 isn't settled here either.", "At each structure's end our DFT code searched for a lower electronic state, with the net spin free. The atoms were held in that search, so it can miss a state that is lower only once they have moved. For the states that count it found none more than 0.03 eV lower.", "With r²SCAN, VASP also relaxed the states that are stable or nearly so in a larger supercell, of 130 atoms whose images lie 12.8 Å apart, and corrected them likewise. That changed their energies by +0.02 eV at +1 and 0.00 eV at 0. HSE06 wasn't run in that cell, and its energies at those charges are given the same changes. Any other charge takes the change of the nearest one that was repeated without a trapped carrier. Where its own electron is spread and not trapped, that state takes the change of the one without it.", "As the Fermi level rises through the gap, the defect's charge seems to go from +1 to 0. (+1/0) isn't settled, and came out 3.21 eV above the valence-band top and 0.71 eV below the conduction-band bottom. No negative state was found to be stable in the gap (but no starting structure put a second electron into the first one's distortion).", "Counting from the valence-band top, the study from r²SCAN's energies, in HSE06's gap of 3.88 eV on r²SCAN's structure, has (+1/0) at 3.34 eV. That study's energy at a charge of 0 isn't plain r²SCAN's, whose self-interaction tends to spread a carrier. The trapped electron's energy is taken from its orbital, as calculated in the same structure without that carrier. Not all of that study's levels are settled.", "At a charge of +1, it has 1 Ti at 2.35 Å and 1 Zr at 2.51 Å, where O had 1 Ti at 1.87 Å and 1 Zr at 2.23 Å. At a charge of 0, with one unpaired electron and 80% of the atoms' spin on one Ti, it has 1 Ti at 2.29 Å and 1 Zr at 2.50 Å, where O had 1 Ti at 1.87 Å and 1 Zr at 2.23 Å, and lies 0.3 Å off the site.", "The defect's own relaxation in HSE06 gained 0.07 eV at +1 and 0.05 eV at 0. With self-interaction taken out, the study in r²SCAN traps an electron 0.54 eV from the conduction-band bottom, at a charge of 0. Methods can differ by half an eV or more on such a carrier, even on one structure.", "The following capture's numbers are only for information, and aren't settled, since its level isn't. At a charge of 0 the defect can capture a hole from the valence-band top, which frees 3.21 eV. The atoms then move, by 3.2 amu^½ Å in mass-weighted distance, and give 0.92 eV to phonons, so the emission peaks at 2.29 eV. Of that relaxation, 0.31 eV is the correction for the cell's size, mostly for the ions' polarisation beyond it. The motion and its forces are only those within the cell. By the forces that set off that motion, the phonons' mean energy is 80 meV, and so the Huang–Rhys factor is 11. That makes the band 0.64 eV wide at half its height in the cold, and 0.67 eV at 300 K. The two states' parabolas cross 1.4 eV up, which is the classical barrier to capture without light. Any error in HSE06's gap passes into these energies.", "In such a compound of Pb and Ti, HSE06's gap may be too wide as well as too narrow, and the levels' depths err with it."], "on DD-RSH-CAM": ["Our DFT code then relaxed the perfect cell and two of the defect's structures in DD-RSH-CAM, on the same lattice. The perfect cell's atoms moved by up to 0.06 Å, which gained 0.17 eV, and the defect's structures were given the same moves beforehand. The valence-band top and the gap of 4.42 eV are DD-RSH-CAM's by our DFT code for the crystal's own cell, whose atoms were relaxed likewise, but on a k-mesh and with its symmetry kept. That widened the gap by 0.05 eV. DD-RSH-CAM's share of exact exchange falls from 100% at short range to 16% at long range, which is the inverse of the crystal's electronic permittivity, and is half way between at 0.3 Å. Where a band edge is made of d levels whose shell isn't full, DD-RSH-CAM's gap can be far too wide: by 1 to 3 eV in the monoxides from MnO to NiO (Liu et al., 2020, J. Phys.: Condens. Matter 32, 015502). In our tests it is 0.7 eV too wide in TiO₂, whose shell is empty, and in LiCoO₂, whose cobalt has no moment, it is 6.5 eV where HSE06 gives 4.2.", "The study in r²SCAN has these doubts. An electron traps itself beside it by 0.54 eV, and in the perfect crystal by 0.39 eV, so the defect hardly binds it, and the energy and levels at a charge of 0 aren't counted. The hybrid started only from its structures, so a level beside a charge of 0 isn't settled here either.", "At each structure's end our DFT code searched for a lower electronic state, with the net spin free. The atoms were held in that search, so it can miss a state that is lower only once they have moved. For the states that count it found none more than 0.03 eV lower.", "With r²SCAN, VASP also relaxed the states that are stable or nearly so in a larger supercell, of 130 atoms whose images lie 12.8 Å apart, and corrected them likewise. That changed their energies by +0.02 eV at +1 and 0.00 eV at 0. DD-RSH-CAM wasn't run in that cell, and its energies at those charges are given the same changes. Any other charge takes the change of the nearest one that was repeated without a trapped carrier. Where its own electron is spread and not trapped, that state takes the change of the one without it.", "As the Fermi level rises through the gap, the defect's charge seems to go from +1 to 0. (+1/0) isn't settled, and came out 3.25 eV above the valence-band top and 1.17 eV below the conduction-band bottom. No negative state was found to be stable in the gap (but no starting structure put a second electron into the first one's distortion).", "Counting from the valence-band top, the study from r²SCAN's energies, in HSE06's gap of 3.9 eV, has (+1/0) at 3.34 eV. That puts (+1/0) 0.54 eV below HSE06's conduction-band bottom. That study's energy at a charge of 0 isn't plain r²SCAN's, whose self-interaction tends to spread a carrier. The trapped electron's energy is taken from its orbital, as calculated in the same structure without that carrier. Not all of that study's levels are settled.", "At a charge of +1, it has 1 Ti at 2.35 Å and 1 Zr at 2.52 Å, where O had 1 Ti at 1.87 Å and 1 Zr at 2.24 Å. At a charge of 0, with one unpaired electron and 83% of the atoms' spin on one Ti, it has 1 Ti at 2.32 Å and 1 Zr at 2.50 Å, where O had 1 Ti at 1.87 Å and 1 Zr at 2.24 Å, and lies 0.3 Å off the site.", "The defect's own relaxation in DD-RSH-CAM gained 0.12 eV at +1 and 0.12 eV at 0. With self-interaction taken out, the study in r²SCAN traps an electron 0.54 eV from the conduction-band bottom, at a charge of 0. Methods can differ by half an eV or more on such a carrier, even on one structure.", "The following capture's numbers are only for information, and aren't settled, since its level isn't. At a charge of 0 the defect can capture a hole from the valence-band top, which frees 3.25 eV. The atoms then move, by 3.5 amu^½ Å in mass-weighted distance, and give 1.08 eV to phonons, so the emission peaks at 2.16 eV. Of that relaxation, 0.32 eV is the correction for the cell's size, mostly for the ions' polarisation beyond it. The motion and its forces are only those within the cell. By the forces that set off that motion, the phonons' mean energy is 82 meV, and so the Huang–Rhys factor is 13. That makes the band 0.70 eV wide at half its height in the cold, and 0.73 eV at 300 K. The two states' parabolas cross 1.1 eV up, which is the classical barrier to capture without light. Any error in DD-RSH-CAM's gap passes into these energies."]}, "run_times": ["HSE06 single point, with a search for lower states, in our DFT code, 2 runs (60 atoms): 232 to 393 s each on 8 vCPUs (AMD EPYC, Intel Xeon).", "HSE06 relaxation, with a search for lower states, in our DFT code, 3 runs (60 atoms): 218 to 923 s each on 8 vCPUs (AMD EPYC, Intel Xeon).", "HSE06 band edges of the host in our DFT code (10 atoms): 26 s on 16 vCPUs (AMD EPYC).", "HSE06 relaxation of the host's own cell in our DFT code (10 atoms): 149 s on 8 vCPUs (Intel Xeon).", "HSE06 band edges of the host in our DFT code (10 atoms): 80 s on 8 vCPUs (Intel Xeon).", "DD-RSH-CAM single point, with a search for lower states, in our DFT code, 2 runs (60 atoms): 547 to 562 s each on 8 vCPUs (AMD EPYC, Intel Xeon).", "DD-RSH-CAM relaxation, with a search for lower states, in our DFT code, 3 runs (60 atoms): 348 to 3,269 s each on 8 vCPUs (AMD EPYC, Intel Xeon).", "DD-RSH-CAM band edges of the host in our DFT code (10 atoms): 46 s on 16 vCPUs (AMD EPYC).", "DD-RSH-CAM relaxation of the host's own cell in our DFT code (10 atoms): 126 s on 8 vCPUs (AMD EPYC).", "DD-RSH-CAM band edges of the host in our DFT code (10 atoms): 94 s on 8 vCPUs (AMD EPYC).", "HSE06 single point of a reference in our DFT code, 2 runs (2 atoms): 6 to 10 s each on 8 vCPUs (AMD EPYC).", "r²SCAN single point, with a search for lower states, in our DFT code, 3 runs (60 atoms): 34 to 103 s each on 8 vCPUs (AMD EPYC, Intel Xeon).", "r²SCAN single point of a reference in our DFT code, 2 runs (2 atoms): 4 to 9 s each on 8 vCPUs (AMD EPYC)."]}